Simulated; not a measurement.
{"material": "amorphous Ge₂₅S₇₅", "nominal_atomic_percent": {"Ge": 25.0, "S": 75.0}, "how_its_cells_were_made": "A learned potential (a NEP) cooled 6 melts of about 100 atoms (starting temperature 1200 K) at 0.7 K/ps, under 0.3 GPa, and another, PET-MAD, annealed them. VASP, in r²SCAN+rVV10 without spin, then relaxed each glass's atoms and volume at 0 K. The melts were cooled under a load, which was chosen to bring six trial glasses near their measured densities. So fast a quench leaves more disorder than a real glass has, and the composition may really crystallise or unmix.", "cells": 6, "density": {"method": "The volume that VASP's r²SCAN+rVV10 gave after the learned potential's quench.", "known_error": "It was about 4% under the measured density in 32 chalcogenide glasses and films.", "g_per_cm3": 2.47}, "thermal_conductivity": {"method": "Calculated by the harmonic theory of Allen and Feldman, in r²SCAN+rVV10 without spin, by our plane-wave PAW DFT code. That relaxed each cell's atoms again at its volume, to 0.003 eV/Å, and found its force constants by perturbation theory, at 300 eV and Γ. They were interpolated to 4×4×4 wavevectors, with the long-ranged forces of the Born charges. A mode's diffusivity sums its couplings to the others by the heat flux, and we gave that sum's delta function a Gaussian's standard deviation of 0.62 to 0.64 meV, which is four spacings of the lower half of the modes. The modes have Bose–Einstein statistics, and the structure is frozen at every temperature. Anharmonicity, the long free paths of sound waves, any electrons' heat and a film's interfaces are left out.", "known_error": "It usually reads low, and it failed its check on changes. For about 35 chalcogenide glasses and films at room temperature, it gave a median of about 0.75 of the measured value, and 0.6 to 1.15 for eight in ten. Most bulk selenides read about 0.7, as did Ge₂Sb₂Te₅, the best-measured film, while one laboratory's films and two Te-rich glasses mostly read high. It followed the changes among bulk Ge–Ga–Se glasses, but among like tellurides it did worse than assuming none. Other temperatures are unchecked, and many such glasses soften or crystallise below 600 K.", "numerical_tests": "In tests on about ten chalcogenide cells, another k-point moved the value at 300 K by up to 4%, and the recommended 500 eV by about 1% at most. Leaving out the Born charges' forces lowered it by 2 to 6%. VASP's force constants, with our own sum, gave 7% more in one cell. Twice the atoms moved GeSe₂'s by −1 ± 3%.", "at_300_k_w_per_m_k": 0.178, "its_standard_error_over_the_cells": 0.006, "by_cell_at_300_k_w_per_m_k": {"1": 0.185, "2": 0.194, "3": 0.187, "4": 0.179, "5": 0.172, "6": 0.154}, "thermal_diffusivity_at_300_k_mm2_per_s": 0.139, "by_temperature_w_per_m_k": {"100 K": 0.142, "150 K": 0.159, "200 K": 0.169, "250 K": 0.175, "300 K": 0.178, "400 K": 0.182, "500 K": 0.184, "600 K": 0.185}}, "minimum_thermal_conductivity": {"method": "Cahill and Pohl's formula, for comparison, with the speeds of sound from Voigt's averages of VASP's r²SCAN+rVV10 elastic constants. For those a learned potential proposed how the ions follow a strain.", "known_error": "It reads high. For about 35 chalcogenides, the value at 300 K was a median 1.3 times the measured one, and 1.1 to 2.1 for eight in ten. Such cells' Young's moduli average about 14% under the measured ones, so the speeds are probably a little low.", "longitudinal_and_transverse_speeds_km_per_s": [2.46, 1.4], "at_300_k_w_per_m_k": 0.31, "at_high_temperature_w_per_m_k": 0.31}, "thermodynamics": {"method": "Our harmonic sums over the same r²SCAN+rVV10 modes of our DFT code, at constant volume.", "known_error": "They weren't checked against measurements. They leave out anharmonicity, expansion, the glass transition and the configurational entropy.", "heat_capacity_j_per_g_k": {"100 K": 0.295, "150 K": 0.389, "200 K": 0.452, "250 K": 0.492, "300 K": 0.517, "400 K": 0.547, "500 K": 0.562, "600 K": 0.57}, "vibrational_entropy_at_300_k_j_per_k_and_mole_of_atoms": 30.9, "zero_point_energy_mev_per_atom": 43.5}, "vibrations": {"method": "Our sums over the same harmonic r²SCAN+rVV10 modes and Allen–Feldman diffusivities of our DFT code, with the cells pooled. A participation ratio is 1 where all atoms share a mode's energy equally.", "known_error": "They weren't checked against measurements. In four cells of various glasses, VASP's wavenumbers agreed within about 5 cm⁻¹ (root mean square). So small a cell describes the lowest band poorly, and overstates a localised mode's participation ratio.", "columns": ["per cent of the modes", "their mean diffusivity in mm²/s", "per cent of the conductivity at 300 K", "their mean participation ratio at Γ", "per cent of the infrared intensity at Γ, by the Born charges of every cell"], "by_wavenumber_per_cm": {"0 to 50": [9.2, 0.386, 28.9, 0.46, 0.1], "50 to 100": [14.6, 0.239, 28.4, 0.47, 0.7], "100 to 150": [15.7, 0.155, 19.4, 0.41, 3.8], "150 to 200": [12.8, 0.103, 10.3, 0.33, 5.4], "200 to 250": [5.3, 0.035, 1.4, 0.15, 1.8], "250 to 300": [0.9, 0.003, 0.0, 0.05, 0.4], "300 to 350": [8.3, 0.026, 1.5, 0.11, 16.7], "350 to 400": [15.7, 0.072, 7.0, 0.23, 53.1], "400 to 450": [11.3, 0.045, 3.0, 0.17, 16.7], "450 to 500": [4.5, 0.002, 0.1, 0.04, 1.1], "500 to 550": [1.6, 0.001, 0.0, 0.02, 0.3]}}, "dielectric_response": {"method": "Perturbation theory in r²SCAN+rVV10 by our DFT code, on one shifted k-point, with the ions' part from the harmonic modes at Γ. One soft mode can dominate that part in a cell, so these are medians over every cell.", "known_error": "These weren't checked against measurements, and defect levels in a quenched cell's gap can inflate them. In 99 chalcogenide cells the electronic constant was a median 6% above that of a method in VASP, and the static one 9%.", "electronic_dielectric_constant": 4.36, "static_dielectric_constant": 5.64, "mean_born_charges_e": {"Ge": 2.45, "S": -0.82}}, "run_times": ["r²SCAN+rVV10 relaxation, perturbation theory with a field and Allen–Feldman sums in our DFT code, 6 runs (100 atoms): 492 to 566 s each on 16 vCPUs (AMD EPYC)."]}